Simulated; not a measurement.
{"material": "amorphous Be₀.₉Lu₀.₁O₀.₆₄N₀.₂₇ on GaN", "family": "amorphous insulators on GaN and silicon carbide", "design": {"channel": "GaN", "host": "Be", "guest": "Lu", "share": 0.1, "nitrogen": 0.3}, "what": "one periodic stack of amorphous Be₀.₉Lu₀.₁O₀.₆₄N₀.₂₇ and GaN(0001), with two interfaces", "formula": "Be72Ga120Lu8H18N144O57", "method": "Quenched from the melt with the learned potential PET-MAD, and partly relaxed in r²SCAN with the channel's inner planes held. The barriers use this stack's line-up, HSE06 edges for the channel, and dielectric-dependent PBE0 edges for the vibrating glass. The channel is two mirrored halves, whose backs are capped with hydrogen and face each other across a gap.", "check_against_measurements": {"summary": "Barriers for holes were compared with 18 photoemission values from three groups, mostly of simple oxides on GaN. A change of insulator within one group's values was 0.63 eV off, against 1.03 eV for predicting no change, but among the metal oxides alone it was hardly better than predicting no change. Barriers for electrons failed the same check (1.6 eV off, no better than no change), and oxynitrides, the interface's own dipole and the other properties are unchecked.", "properties": {"barrier for holes": {"bar": "missed, with an error in a change of 0.63 eV, where 0.5 was allowed and predicting no change gives 1.03", "least_change_taken_as_resolved": "0.65 eV"}}, "failed": {"barrier for electrons": "an error in a change of 1.63 eV, against a bar of 0.50 and 1.60 for predicting no change"}}, "known_limit": "Against 12 measured cases on GaN and SiC, ten of this method's conduction edges were within about 0.8 eV, as often high as low. MgO's was about 3 eV too low, and that of an oxide of Al and Ti 1.5 eV too high. So a change in the barrier for electrons between insulators was no better than predicting none.", "caveats": ["By our own rule, a cell is partly crystallised if its cations' strongest Bragg peak is over half a perfect crystal's. Glassy ones have 0.15 to 0.4 of it, and some lie between.", "The hybrid's gaps of these glasses can miss those of real films by about 2 eV either way. Silica's is 9.9 eV against a measured 8.9 (Afanas'ev and Stesmans, 2000), and MgO's barriers on GaN are 2.3 eV for holes and 0.1 for electrons, against a measured 1.2 and 2.8 (Supardan and colleagues, 2019)."], "quench_ps": 14.4, "partly_crystallised": false, "strongest_bragg_peak_of_the_cations": 0.106, "barriers_ev": {"electrons": 2.217, "holes": 0.376}, "r2scan_gap_at_one_k_point_ev": 1.759, "largest_force_left_ev_angstrom": 0.214, "structure_from_learned_potential": {"lattice_angstrom": [[9.567, 5.524, 0.0], [-9.567, 5.524, 0.0], [0.0, 0.0, 44.593]], "sites_fractional": [["Ga", 0.9894, 0.4996, 0.6345], ["Ga", 0.1632, 0.8296, 0.6272], ["Ga", 0.9979, 0.9959, 0.6317], ["Ga", 0.1592, 0.331, 0.626], ["Ga", 0.3317, 0.6642, 0.6269], ["Ga", 0.327, 0.1626, 0.6248], ["Ga", 0.487, 0.4911, 0.6274], ["Ga", 0.6688, 0.8353, 0.6269], ["Ga", 0.4917, 0.991, 0.6305], ["Ga", 0.6619, 0.3282, 0.6277], ["Ga", 0.8262, 0.6609, 0.6309], ["Ga", 0.8296, 0.164, 0.6312], ["N", 0.1607, 0.6605, 0.6158], ["N", 0.3324, 0.9976, 0.6139], ["N", 0.159, 0.162, 0.6141], ["N", 0.3261, 0.4963, 0.6127], ["N", 0.4991, 0.8326, 0.6144], ["N", 0.4944, 0.3293, 0.613], ["N", 0.659, 0.6601, 0.6158], ["N", 0.8373, 0.0012, 0.6146], ["N", 0.6597, 0.1576, 0.6157], ["N", 0.8279, 0.498, 0.6149], ["N", 0.9927, 0.8279, 0.6157], ["N", 0.9927, 0.3358, 0.616], ["Ga", 0.1646, 0.6645, 0.5714], ["Ga", 0.3342, 0.9995, 0.5702], ["Ga", 0.1645, 0.1654, 0.5703], ["Ga", 0.3328, 0.4996, 0.5697], ["Ga", 0.5002, 0.834, 0.5705], ["Ga", 0.5003, 0.3334, 0.5698], ["Ga", 0.6665, 0.6656, 0.5712], ["Ga", 0.8352, 0.0014, 0.5711], ["Ga", 0.6659, 0.1649, 0.5715], ["Ga", 0.8338, 0.5005, 0.5714], ["Ga", 0.9982, 0.8329, 0.5715], ["Ga", 0.9978, 0.3344, 0.5718], ["N", 0.0, 0.5, 0.5566], ["N", 0.1667, 0.8333, 0.5566], ["N", 0.0, 0.0, 0.5566], ["N", 0.1667, 0.3333, 0.5566], ["N", 0.3333, 0.6667, 0.5566], ["N", 0.3333, 0.1667, 0.5566], ["N", 0.5, 0.5, 0.5566], ["N", 0.6667, 0.8333, 0.5566], ["N", 0.5, 0.0, 0.5566], ["N", 0.6667, 0.3333, 0.5566], ["N", 0.8333, 0.6667, 0.5566], ["N", 0.8333, 0.1667, 0.5566], ["Ga", 0.0, 0.5, 0.5127], ["Ga", 0.1667, 0.8333, 0.5127], ["Ga", 0.0, 0.0, 0.5127], ["Ga", 0.1667, 0.3333, 0.5127], ["Ga", 0.3333, 0.6667, 0.5127], ["Ga", 0.3333, 0.1667, 0.5127], ["Ga", 0.5, 0.5, 0.5127], ["Ga", 0.6667, 0.8333, 0.5127], ["Ga", 0.5, 0.0, 0.5127], ["Ga", 0.6667, 0.3333, 0.5127], ["Ga", 0.8333, 0.6667, 0.5127], ["Ga", 0.8333, 0.1667, 0.5127], ["N", 0.1667, 0.6667, 0.4984], ["N", 0.3333, 1.0, 0.4984], ["N", 0.1667, 0.1667, 0.4984], ["N", 0.3333, 0.5, 0.4984], ["N", 0.5, 0.8333, 0.4984], ["N", 0.5, 0.3333, 0.4984], ["N", 0.6667, 0.6667, 0.4984], ["N", 0.8333, 1.0, 0.4984], ["N", 0.6667, 0.1667, 0.4984], ["N", 0.8333, 0.5, 0.4984], ["N", 0.0, 0.8333, 0.4984], ["N", 1.0, 0.3333, 0.4984], ["Ga", 0.1667, 0.6667, 0.4545], ["Ga", 0.3333, 1.0, 0.4545], ["Ga", 0.1667, 0.1667, 0.4545], ["Ga", 0.3333, 0.5, 0.4545], ["Ga", 0.5, 0.8333, 0.4545], ["Ga", 0.5, 0.3333, 0.4545], ["Ga", 0.6667, 0.6667, 0.4545], ["Ga", 0.8333, 1.0, 0.4545], ["Ga", 0.6667, 0.1667, 0.4545], ["Ga", 0.8333, 0.5, 0.4545], ["Ga", 0.0, 0.8333, 0.4545], ["Ga", 1.0, 0.3333, 0.4545], ["N", 0.0, 0.5, 0.4401], ["N", 0.1667, 0.8333, 0.4401], ["N", 0.0, 0.0, 0.4401], ["N", 0.1667, 0.3333, 0.4401], ["N", 0.3333, 0.6667, 0.4401], ["N", 0.3333, 0.1667, 0.4401], ["N", 0.5, 0.5, 0.4401], ["N", 0.6667, 0.8333, 0.4401], ["N", 0.5, 0.0, 0.4401], ["N", 0.6667, 0.3333, 0.4401], ["N", 0.8333, 0.6667, 0.4401], ["N", 0.8333, 0.1667, 0.4401], ["Ga", 0.0, 0.5, 0.3962], ["Ga", 0.1667, 0.8333, 0.3962], ["Ga", 0.0, 0.0, 0.3962], ["Ga", 0.1667, 0.3333, 0.3962], ["Ga", 0.3333, 0.6667, 0.3962], ["Ga", 0.3333, 0.1667, 0.3962], ["Ga", 0.5, 0.5, 0.3962], ["Ga", 0.6667, 0.8333, 0.3962], ["Ga", 0.5, 0.0, 0.3962], ["Ga", 0.6667, 0.3333, 0.3962], ["Ga", 0.8333, 0.6667, 0.3962], ["Ga", 0.8333, 0.1667, 0.3962], ["N", 0.1667, 0.6667, 0.3819], ["N", 0.3333, 1.0, 0.3819], ["N", 0.1667, 0.1667, 0.3819], ["N", 0.3333, 0.5, 0.3819], ["N", 0.5, 0.8333, 0.3819], ["N", 0.5, 0.3333, 0.3819], ["N", 0.6667, 0.6667, 0.3819], ["N", 0.8333, 1.0, 0.3819], ["N", 0.6667, 0.1667, 0.3819], ["N", 0.8333, 0.5, 0.3819], ["N", 0.0, 0.8333, 0.3819], ["N", 1.0, 0.3333, 0.3819], ["H", 0.3333, 1.0, 0.359], ["H", 0.1667, 0.1667, 0.359], ["H", 0.3333, 0.5, 0.359], ["H", 0.5, 0.8333, 0.359], ["H", 0.6667, 0.6667, 0.359], ["H", 0.6667, 0.1667, 0.359], ["H", 0.8333, 0.5, 0.359], ["H", 0.0, 0.8333, 0.359], ["H", 1.0, 0.3333, 0.359], ["Ga", 0.006, 0.4999, 0.0013], ["Ga", 0.175, 0.8331, 0.9968], ["Ga", 0.0094, 0.0137, 0.0012], ["Ga", 0.1724, 0.3437, 0.0007], ["Ga", 0.3404, 0.674, 0.9977], ["Ga", 0.3362, 0.1624, 0.0035], ["Ga", 0.5003, 0.4985, 0.0013], ["Ga", 0.6684, 0.8257, 0.0002], ["Ga", 0.5083, 0.001, 0.0038], ["Ga", 0.6758, 0.3369, 0.9982], ["Ga", 0.8456, 0.6694, 0.0007], ["Ga", 0.836, 0.1687, 0.0028], ["N", 0.1722, 0.6677, 0.0138], ["N", 0.336, 0.9947, 0.0158], ["N", 0.175, 0.1761, 0.0155], ["N", 0.3405, 0.508, 0.0152], ["N", 0.5072, 0.8328, 0.0152], ["N", 0.5058, 0.3338, 0.0135], ["N", 0.6738, 0.6626, 0.0139], ["N", 0.834, 0.997, 0.0137], ["N", 0.6714, 0.1711, 0.0157], ["N", 0.8403, 0.5018, 0.0152], ["N", 0.01, 0.8431, 0.0125], ["N", 0.0029, 0.334, 0.0158], ["Ga", 0.168, 0.6674, 0.0577], ["Ga", 0.3326, 0.998, 0.0589], ["Ga", 0.1677, 0.1683, 0.059], ["Ga", 0.3341, 0.5016, 0.0585], ["Ga", 0.5002, 0.832, 0.0586], ["Ga", 0.5017, 0.3338, 0.0581], ["Ga", 0.6678, 0.6661, 0.0583], ["Ga", 0.833, 0.9991, 0.0583], ["Ga", 0.6672, 0.168, 0.059], ["Ga", 0.8339, 0.4997, 0.0584], ["Ga", 0.0024, 0.8349, 0.0575], ["Ga", 0.0008, 0.334, 0.0591], ["N", 0.0, 0.5, 0.0726], ["N", 0.1667, 0.8333, 0.0726], ["N", 0.0, 0.0, 0.0726], ["N", 0.1667, 0.3333, 0.0726], ["N", 0.3333, 0.6667, 0.0726], ["N", 0.3333, 0.1667, 0.0726], ["N", 0.5, 0.5, 0.0726], ["N", 0.6667, 0.8333, 0.0726], ["N", 0.5, 0.0, 0.0726], ["N", 0.6667, 0.3333, 0.0726], ["N", 0.8333, 0.6667, 0.0726], ["N", 0.8333, 0.1667, 0.0726], ["Ga", 0.0, 0.5, 0.1165], ["Ga", 0.1667, 0.8333, 0.1165], ["Ga", 0.0, 0.0, 0.1165], ["Ga", 0.1667, 0.3333, 0.1165], ["Ga", 0.3333, 0.6667, 0.1165], ["Ga", 0.3333, 0.1667, 0.1165], ["Ga", 0.5, 0.5, 0.1165], ["Ga", 0.6667, 0.8333, 0.1165], ["Ga", 0.5, 0.0, 0.1165], ["Ga", 0.6667, 0.3333, 0.1165], ["Ga", 0.8333, 0.6667, 0.1165], ["Ga", 0.8333, 0.1667, 0.1165], ["N", 0.1667, 0.6667, 0.1308], ["N", 0.3333, 1.0, 0.1308], ["N", 0.1667, 0.1667, 0.1308], ["N", 0.3333, 0.5, 0.1308], ["N", 0.5, 0.8333, 0.1308], ["N", 0.5, 0.3333, 0.1308], ["N", 0.6667, 0.6667, 0.1308], ["N", 0.8333, 1.0, 0.1308], ["N", 0.6667, 0.1667, 0.1308], ["N", 0.8333, 0.5, 0.1308], ["N", 0.0, 0.8333, 0.1308], ["N", 1.0, 0.3333, 0.1308], ["Ga", 0.1667, 0.6667, 0.1747], ["Ga", 0.3333, 1.0, 0.1747], ["Ga", 0.1667, 0.1667, 0.1747], ["Ga", 0.3333, 0.5, 0.1747], ["Ga", 0.5, 0.8333, 0.1747], ["Ga", 0.5, 0.3333, 0.1747], ["Ga", 0.6667, 0.6667, 0.1747], ["Ga", 0.8333, 1.0, 0.1747], ["Ga", 0.6667, 0.1667, 0.1747], ["Ga", 0.8333, 0.5, 0.1747], ["Ga", 0.0, 0.8333, 0.1747], ["Ga", 1.0, 0.3333, 0.1747], ["N", 0.0, 0.5, 0.1891], ["N", 0.1667, 0.8333, 0.1891], ["N", 0.0, 0.0, 0.1891], ["N", 0.1667, 0.3333, 0.1891], ["N", 0.3333, 0.6667, 0.1891], ["N", 0.3333, 0.1667, 0.1891], ["N", 0.5, 0.5, 0.1891], ["N", 0.6667, 0.8333, 0.1891], ["N", 0.5, 0.0, 0.1891], ["N", 0.6667, 0.3333, 0.1891], ["N", 0.8333, 0.6667, 0.1891], ["N", 0.8333, 0.1667, 0.1891], ["Ga", 0.0, 0.5, 0.233], ["Ga", 0.1667, 0.8333, 0.233], ["Ga", 0.0, 0.0, 0.233], ["Ga", 0.1667, 0.3333, 0.233], ["Ga", 0.3333, 0.6667, 0.233], ["Ga", 0.3333, 0.1667, 0.233], ["Ga", 0.5, 0.5, 0.233], ["Ga", 0.6667, 0.8333, 0.233], ["Ga", 0.5, 0.0, 0.233], ["Ga", 0.6667, 0.3333, 0.233], ["Ga", 0.8333, 0.6667, 0.233], ["Ga", 0.8333, 0.1667, 0.233], ["N", 0.1667, 0.6667, 0.2473], ["N", 0.3333, 1.0, 0.2473], ["N", 0.1667, 0.1667, 0.2473], ["N", 0.3333, 0.5, 0.2473], ["N", 0.5, 0.8333, 0.2473], ["N", 0.5, 0.3333, 0.2473], ["N", 0.6667, 0.6667, 0.2473], ["N", 0.8333, 1.0, 0.2473], ["N", 0.6667, 0.1667, 0.2473], ["N", 0.8333, 0.5, 0.2473], ["N", 0.0, 0.8333, 0.2473], ["N", 1.0, 0.3333, 0.2473], ["H", 0.3333, 1.0, 0.2702], ["H", 0.1667, 0.1667, 0.2702], ["H", 0.3333, 0.5, 0.2702], ["H", 0.5, 0.8333, 0.2702], ["H", 0.6667, 0.6667, 0.2702], ["H", 0.6667, 0.1667, 0.2702], ["H", 0.8333, 0.5, 0.2702], ["H", 0.0, 0.8333, 0.2702], ["H", 1.0, 0.3333, 0.2702], ["N", 0.5894, 0.3412, 0.8874], ["Be", 0.6438, 0.7888, 0.857], ["O", 0.0618, 0.927, 0.8425], ["O", 0.8748, 0.0161, 0.7996], ["O", 0.4963, 0.7739, 0.8611], ["Be", 0.2584, 0.1535, 0.8843], ["O", 0.4632, 0.9509, 0.6757], ["Be", 0.1124, 0.2164, 0.7321], ["Be", 0.188, 0.2094, 0.838], ["Be", 0.4874, 0.3236, 0.67], ["N", 0.21, 0.9811, 0.8863], ["N", 0.1837, 0.8207, 0.9534], ["Be", 0.351, 0.4233, 0.7344], ["Lu", 0.6127, 0.1528, 0.6974], ["Be", 0.8535, 0.6832, 0.9234], ["Be", 0.8005, 0.6786, 0.7895], ["Be", 0.0366, 0.0923, 0.7851], ["O", 0.2159, 0.5875, 0.8551], ["Be", 0.7811, 0.9902, 0.683], ["Be", 0.3687, 0.643, 0.8439], ["Be", 0.7827, 0.438, 0.6856], ["Be", 0.2883, 0.7582, 0.7537], ["Be", 0.3269, 0.954, 0.7841], ["Be", 0.5928, 0.3938, 0.7274], ["Be", 0.6095, 0.633, 0.9449], ["N", 0.2826, 0.7606, 0.7166], ["O", 0.6173, 0.5363, 0.793], ["Be", 0.726, 0.0274, 0.9087], ["Be", 0.3278, 0.5079, 0.6797], ["O", 0.3173, 0.4145, 0.7678], ["Be", 0.5576, 0.0363, 0.928], ["Be", 0.5323, 0.5767, 0.8178], ["O", 0.6402, 0.9181, 0.766], ["O", 0.6162, 0.6409, 0.8467], ["Be", 0.9288, 0.5712, 0.88], ["O", 0.2036, 0.8195, 0.7695], ["O", 0.7425, 0.4289, 0.7205], ["O", 0.185, 0.8678, 0.667], ["O", 0.5297, 0.7701, 0.7149], ["O", 0.6255, 0.3437, 0.831], ["O", 0.3628, 0.6569, 0.6675], ["Be", 0.8678, 0.2963, 0.8951], ["Be", 0.6506, 0.8886, 0.733], ["O", 0.852, 0.0121, 0.9168], ["Be", 0.5063, 0.1939, 0.7635], ["Lu", 0.985, 0.9139, 0.7196], ["Be", 0.4973, 0.2879, 0.8556], ["Be", 0.911, 0.09, 0.8588], ["Be", 0.1104, 0.2629, 0.8942], ["O", 0.3316, 0.1265, 0.9627], ["O", 0.5384, 0.0819, 0.8618], ["N", 0.9984, 0.7181, 0.7235], ["Be", 0.2807, 0.2914, 0.6816], ["N", 0.834, 0.1508, 0.6732], ["O", 0.8142, 0.6546, 0.6742], ["Lu", 0.0912, 0.5106, 0.7136], ["O", 0.4757, 0.4982, 0.9577], ["O", 0.4308, 0.2541, 0.7875], ["O", 0.4625, 0.0318, 0.7651], ["O", 0.6839, 0.6041, 0.9189], ["Be", 0.7592, 0.6573, 0.8452], ["Be", 0.7524, 0.2345, 0.9445], ["Be", 0.8117, 0.121, 0.8115], ["N", 0.2169, 0.2176, 0.9132], ["O", 0.0462, 0.0777, 0.7507], ["N", 0.1779, 0.1696, 0.8032], ["Be", 0.0026, 0.2482, 0.6846], ["Be", 0.0347, 0.6687, 0.9459], ["O", 0.2701, 0.2643, 0.718], ["Be", 0.9497, 0.6541, 0.6898], ["Be", 0.3353, 0.52, 0.9531], ["O", 0.944, 0.8311, 0.9057], ["O", 0.7967, 0.9821, 0.718], ["Be", 0.3153, 0.1477, 0.8128], ["O", 0.0025, 0.5013, 0.9579], ["N", 0.0753, 0.2196, 0.8595], ["N", 0.6332, 0.3229, 0.6695], ["O", 0.062, 0.7044, 0.8641], ["N", 0.3051, 0.7912, 0.8998], ["Be", 0.2816, 0.7573, 0.936], ["N", 0.1823, 0.3808, 0.9589], ["Be", 0.3223, 0.1503, 0.7218], ["Be", 0.9086, 0.8998, 0.8349], ["O", 0.8757, 0.2845, 0.7994], ["Be", 0.2877, 0.889, 0.6938], ["O", 0.8817, 0.6559, 0.9599], ["Lu", 0.136, 0.9883, 0.931], ["O", 0.1676, 0.3358, 0.6687], ["O", 0.8415, 0.1743, 0.9611], ["O", 0.9262, 0.5871, 0.9158], ["O", 0.8537, 0.7521, 0.8203], ["N", 0.6989, 0.3435, 0.9559], ["Be", 0.2365, 0.0169, 0.8493], ["Be", 0.8443, 0.4892, 0.9469], ["Be", 0.6693, 0.5087, 0.8918], ["Lu", 0.0745, 0.7718, 0.8141], ["Lu", 0.4936, 0.3015, 0.9327], ["N", 0.8129, 0.9129, 0.8617], ["Be", 0.5914, 0.3748, 0.7978], ["Be", 0.329, 0.9503, 0.8977], ["Be", 0.3874, 0.0256, 0.9507], ["Be", 0.1976, 0.6933, 0.8744], ["Be", 0.7599, 0.8986, 0.7781], ["O", 0.6691, 0.3147, 0.7741], ["Be", 0.6198, 0.6025, 0.7615], ["O", 0.3413, 0.6642, 0.7641], ["O", 0.327, 0.1805, 0.668], ["O", 0.7896, 0.5714, 0.8673], ["Be", 0.455, 0.8207, 0.8897], ["O", 0.395, 0.5744, 0.8161], ["O", 0.0388, 0.0018, 0.6736], ["Be", 0.2917, 0.5303, 0.7865], ["O", 0.5729, 0.9006, 0.9155], ["O", 0.747, 0.1946, 0.734], ["Be", 0.9415, 0.6079, 0.7509], ["N", 0.329, 0.2036, 0.8506], ["O", 0.486, 0.2306, 0.7283], ["Be", 0.1644, 0.2412, 0.9442], ["N", 0.7182, 0.1711, 0.9102], ["N", 0.9562, 0.5127, 0.6766], ["Be", 0.5788, 0.0053, 0.7784], ["O", 0.7013, 0.8463, 0.6676], ["Lu", 0.6178, 0.6472, 0.6904], ["Be", 0.7819, 0.3469, 0.7453], ["N", 0.2247, 0.9869, 0.7155], ["N", 0.3125, 0.984, 0.8189], ["O", 0.9511, 0.4635, 0.7519], ["Be", 0.5235, 0.8013, 0.9452], ["Be", 0.3027, 0.2887, 0.7841], ["O", 0.034, 0.0826, 0.9601], ["O", 0.6447, 0.78, 0.9585], ["O", 0.3112, 0.5182, 0.7147], ["Be", 0.4175, 0.7901, 0.6905], ["O", 0.0175, 0.3316, 0.9096], ["Be", 0.1864, 0.005, 0.6794], ["O", 0.877, 0.4067, 0.8699], ["Be", 0.1643, 0.8265, 0.7321], ["Be", 0.8593, 0.1594, 0.7229], ["O", 0.1292, 0.4661, 0.7966], ["O", 0.5545, 0.5132, 0.7326], ["O", 0.9127, 0.6394, 0.7824], ["Be", 0.4756, 0.0412, 0.829], ["N", 0.4463, 0.0834, 0.9174], ["N", 0.0216, 0.279, 0.7195], ["Be", 0.062, 0.4023, 0.9418], ["Be", 0.6677, 0.0992, 0.8455], ["Be", 0.994, 0.4037, 0.7796], ["N", 0.631, 0.0804, 0.8104], ["Lu", 0.0407, 0.3852, 0.8403], ["Be", 0.0609, 0.8507, 0.8756], ["Be", 0.8642, 0.9087, 0.8951], ["N", 0.4483, 0.4525, 0.6707], ["N", 0.3616, 0.6818, 0.9542], ["O", 0.5071, 0.9953, 0.9625], ["Be", 0.9055, 0.0899, 0.9462], ["O", 0.7496, 0.7578, 0.7649], ["Be", 0.7169, 0.2462, 0.7988], ["Be", 0.5758, 0.1738, 0.8924], ["O", 0.8231, 0.1553, 0.849], ["Be", 0.7252, 0.4007, 0.8601], ["Be", 0.3802, 0.6679, 0.7304]]}, "structure_after_r2scan": {"lattice_angstrom": [[9.567, 5.524, 0.0], [-9.567, 5.524, 0.0], [0.0, 0.0, 44.593]], "sites_fractional": [["Ga", 0.9849, 0.5011, 0.6351], ["Ga", 0.1626, 0.8332, 0.6268], ["Ga", 0.9996, 0.9995, 0.6309], ["Ga", 0.16, 0.3338, 0.6255], ["Ga", 0.3288, 0.6661, 0.6263], ["Ga", 0.3285, 0.1677, 0.6249], ["Ga", 0.4894, 0.4984, 0.6286], ["Ga", 0.6647, 0.8368, 0.6246], ["Ga", 0.4909, 0.9925, 0.6307], ["Ga", 0.6606, 0.3281, 0.63], ["Ga", 0.8264, 0.6662, 0.63], ["Ga", 0.8305, 0.1633, 0.6328], ["N", 0.1575, 0.6623, 0.6158], ["N", 0.333, 0.0021, 0.6138], ["N", 0.1605, 0.1656, 0.6135], ["N", 0.3273, 0.4992, 0.6127], ["N", 0.4945, 0.8341, 0.6133], ["N", 0.4965, 0.3345, 0.6137], ["N", 0.6593, 0.6634, 0.6146], ["N", 0.8375, 0.0033, 0.6142], ["N", 0.6612, 0.1595, 0.6167], ["N", 0.8244, 0.4985, 0.6153], ["N", 0.9935, 0.8317, 0.6148], ["N", 0.9915, 0.3368, 0.6165], ["Ga", 0.1637, 0.6645, 0.5716], ["Ga", 0.3344, 0.0001, 0.5704], ["Ga", 0.1649, 0.1658, 0.5702], ["Ga", 0.3333, 0.4999, 0.5698], ["Ga", 0.4991, 0.8342, 0.5701], ["Ga", 0.501, 0.3344, 0.5705], ["Ga", 0.6663, 0.6654, 0.5709], ["Ga", 0.8359, 0.0024, 0.5711], ["Ga", 0.6662, 0.1652, 0.5722], ["Ga", 0.8328, 0.5, 0.5719], ["Ga", 0.9982, 0.8333, 0.5712], ["Ga", 0.9971, 0.3344, 0.5722], ["N", 0.0, 0.5, 0.5566], ["N", 0.1667, 0.8333, 0.5566], ["N", 0.0, 0.0, 0.5566], ["N", 0.1667, 0.3333, 0.5566], ["N", 0.3333, 0.6667, 0.5566], ["N", 0.3333, 0.1667, 0.5566], ["N", 0.5, 0.5, 0.5566], ["N", 0.6667, 0.8333, 0.5566], ["N", 0.5, 0.0, 0.5566], ["N", 0.6667, 0.3333, 0.5566], ["N", 0.8333, 0.6667, 0.5566], ["N", 0.8333, 0.1667, 0.5566], ["Ga", 0.0, 0.5, 0.5127], ["Ga", 0.1667, 0.8333, 0.5127], ["Ga", 0.0, 0.0, 0.5127], ["Ga", 0.1667, 0.3333, 0.5127], ["Ga", 0.3333, 0.6667, 0.5127], ["Ga", 0.3333, 0.1667, 0.5127], ["Ga", 0.5, 0.5, 0.5127], ["Ga", 0.6667, 0.8333, 0.5127], ["Ga", 0.5, 0.0, 0.5127], ["Ga", 0.6667, 0.3333, 0.5127], ["Ga", 0.8333, 0.6667, 0.5127], ["Ga", 0.8333, 0.1667, 0.5127], ["N", 0.1667, 0.6667, 0.4984], ["N", 0.3333, 1.0, 0.4984], ["N", 0.1667, 0.1667, 0.4984], ["N", 0.3333, 0.5, 0.4984], ["N", 0.5, 0.8333, 0.4984], ["N", 0.5, 0.3333, 0.4984], ["N", 0.6667, 0.6667, 0.4984], ["N", 0.8333, 1.0, 0.4984], ["N", 0.6667, 0.1667, 0.4984], ["N", 0.8333, 0.5, 0.4984], ["N", 0.0, 0.8333, 0.4984], ["N", 1.0, 0.3333, 0.4984], ["Ga", 0.1667, 0.6667, 0.4545], ["Ga", 0.3333, 1.0, 0.4545], ["Ga", 0.1667, 0.1667, 0.4545], ["Ga", 0.3333, 0.5, 0.4545], ["Ga", 0.5, 0.8333, 0.4545], ["Ga", 0.5, 0.3333, 0.4545], ["Ga", 0.6667, 0.6667, 0.4545], ["Ga", 0.8333, 1.0, 0.4545], ["Ga", 0.6667, 0.1667, 0.4545], ["Ga", 0.8333, 0.5, 0.4545], ["Ga", 0.0, 0.8333, 0.4545], ["Ga", 1.0, 0.3333, 0.4545], ["N", 0.0, 0.5, 0.4401], ["N", 0.1667, 0.8333, 0.4401], ["N", 0.0, 0.0, 0.4401], ["N", 0.1667, 0.3333, 0.4401], ["N", 0.3333, 0.6667, 0.4401], ["N", 0.3333, 0.1667, 0.4401], ["N", 0.5, 0.5, 0.4401], ["N", 0.6667, 0.8333, 0.4401], ["N", 0.5, 0.0, 0.4401], ["N", 0.6667, 0.3333, 0.4401], ["N", 0.8333, 0.6667, 0.4401], ["N", 0.8333, 0.1667, 0.4401], ["Ga", 0.0, 0.5, 0.3962], ["Ga", 0.1667, 0.8333, 0.3962], ["Ga", 0.0, 0.0, 0.3962], ["Ga", 0.1667, 0.3333, 0.3962], ["Ga", 0.3333, 0.6667, 0.3962], ["Ga", 0.3333, 0.1667, 0.3962], ["Ga", 0.5, 0.5, 0.3962], ["Ga", 0.6667, 0.8333, 0.3962], ["Ga", 0.5, 0.0, 0.3962], ["Ga", 0.6667, 0.3333, 0.3962], ["Ga", 0.8333, 0.6667, 0.3962], ["Ga", 0.8333, 0.1667, 0.3962], ["N", 0.1667, 0.6667, 0.3819], ["N", 0.3333, 1.0, 0.3819], ["N", 0.1667, 0.1667, 0.3819], ["N", 0.3333, 0.5, 0.3819], ["N", 0.5, 0.8333, 0.3819], ["N", 0.5, 0.3333, 0.3819], ["N", 0.6667, 0.6667, 0.3819], ["N", 0.8333, 1.0, 0.3819], ["N", 0.6667, 0.1667, 0.3819], ["N", 0.8333, 0.5, 0.3819], ["N", 0.0, 0.8333, 0.3819], ["N", 1.0, 0.3333, 0.3819], ["H", 0.3333, 1.0, 0.359], ["H", 0.1667, 0.1667, 0.359], ["H", 0.3333, 0.5, 0.359], ["H", 0.5, 0.8333, 0.359], ["H", 0.6667, 0.6667, 0.359], ["H", 0.6667, 0.1667, 0.359], ["H", 0.8333, 0.5, 0.359], ["H", 0.0, 0.8333, 0.359], ["H", 1.0, 0.3333, 0.359], ["Ga", 0.0055, 0.5004, 0.001], ["Ga", 0.174, 0.8328, 0.9965], ["Ga", 0.0092, 0.0142, 0.001], ["Ga", 0.1717, 0.3439, 0.0004], ["Ga", 0.34, 0.6749, 0.9975], ["Ga", 0.336, 0.163, 0.0034], ["Ga", 0.4995, 0.4988, 0.0012], ["Ga", 0.6683, 0.8264, 1.0], ["Ga", 0.5082, 0.0017, 0.0035], ["Ga", 0.6757, 0.3374, 0.9978], ["Ga", 0.8448, 0.6697, 0.0006], ["Ga", 0.8356, 0.1694, 0.0027], ["N", 0.1718, 0.6679, 0.0139], ["N", 0.336, 0.9951, 0.0156], ["N", 0.1748, 0.1765, 0.0154], ["N", 0.3402, 0.5086, 0.0151], ["N", 0.5073, 0.8336, 0.015], ["N", 0.5056, 0.3346, 0.0136], ["N", 0.6731, 0.663, 0.0139], ["N", 0.834, 0.9978, 0.0137], ["N", 0.6712, 0.1717, 0.0156], ["N", 0.8403, 0.5026, 0.0151], ["N", 0.0093, 0.8434, 0.0127], ["N", 0.0026, 0.3346, 0.0157], ["Ga", 0.1679, 0.6673, 0.0576], ["Ga", 0.3326, 0.9979, 0.0587], ["Ga", 0.1677, 0.1686, 0.0588], ["Ga", 0.334, 0.5017, 0.0583], ["Ga", 0.5001, 0.8321, 0.0584], ["Ga", 0.5017, 0.334, 0.058], ["Ga", 0.6677, 0.666, 0.0581], ["Ga", 0.8329, 0.9991, 0.0582], ["Ga", 0.6671, 0.1681, 0.0588], ["Ga", 0.834, 0.4997, 0.0582], ["Ga", 0.0022, 0.835, 0.0574], ["Ga", 0.0008, 0.3343, 0.0589], ["N", 0.0, 0.5, 0.0726], ["N", 0.1667, 0.8333, 0.0726], ["N", 0.0, 0.0, 0.0726], ["N", 0.1667, 0.3333, 0.0726], ["N", 0.3333, 0.6667, 0.0726], ["N", 0.3333, 0.1667, 0.0726], ["N", 0.5, 0.5, 0.0726], ["N", 0.6667, 0.8333, 0.0726], ["N", 0.5, 0.0, 0.0726], ["N", 0.6667, 0.3333, 0.0726], ["N", 0.8333, 0.6667, 0.0726], ["N", 0.8333, 0.1667, 0.0726], ["Ga", 0.0, 0.5, 0.1165], ["Ga", 0.1667, 0.8333, 0.1165], ["Ga", 0.0, 0.0, 0.1165], ["Ga", 0.1667, 0.3333, 0.1165], ["Ga", 0.3333, 0.6667, 0.1165], ["Ga", 0.3333, 0.1667, 0.1165], ["Ga", 0.5, 0.5, 0.1165], ["Ga", 0.6667, 0.8333, 0.1165], ["Ga", 0.5, 0.0, 0.1165], ["Ga", 0.6667, 0.3333, 0.1165], ["Ga", 0.8333, 0.6667, 0.1165], ["Ga", 0.8333, 0.1667, 0.1165], ["N", 0.1667, 0.6667, 0.1308], ["N", 0.3333, 1.0, 0.1308], ["N", 0.1667, 0.1667, 0.1308], ["N", 0.3333, 0.5, 0.1308], ["N", 0.5, 0.8333, 0.1308], ["N", 0.5, 0.3333, 0.1308], ["N", 0.6667, 0.6667, 0.1308], ["N", 0.8333, 1.0, 0.1308], ["N", 0.6667, 0.1667, 0.1308], ["N", 0.8333, 0.5, 0.1308], ["N", 0.0, 0.8333, 0.1308], ["N", 1.0, 0.3333, 0.1308], ["Ga", 0.1667, 0.6667, 0.1747], ["Ga", 0.3333, 1.0, 0.1747], ["Ga", 0.1667, 0.1667, 0.1747], ["Ga", 0.3333, 0.5, 0.1747], ["Ga", 0.5, 0.8333, 0.1747], ["Ga", 0.5, 0.3333, 0.1747], ["Ga", 0.6667, 0.6667, 0.1747], ["Ga", 0.8333, 1.0, 0.1747], ["Ga", 0.6667, 0.1667, 0.1747], ["Ga", 0.8333, 0.5, 0.1747], ["Ga", 0.0, 0.8333, 0.1747], ["Ga", 1.0, 0.3333, 0.1747], ["N", 0.0, 0.5, 0.1891], ["N", 0.1667, 0.8333, 0.1891], ["N", 0.0, 0.0, 0.1891], ["N", 0.1667, 0.3333, 0.1891], ["N", 0.3333, 0.6667, 0.1891], ["N", 0.3333, 0.1667, 0.1891], ["N", 0.5, 0.5, 0.1891], ["N", 0.6667, 0.8333, 0.1891], ["N", 0.5, 0.0, 0.1891], ["N", 0.6667, 0.3333, 0.1891], ["N", 0.8333, 0.6667, 0.1891], ["N", 0.8333, 0.1667, 0.1891], ["Ga", 0.0, 0.5, 0.233], ["Ga", 0.1667, 0.8333, 0.233], ["Ga", 0.0, 0.0, 0.233], ["Ga", 0.1667, 0.3333, 0.233], ["Ga", 0.3333, 0.6667, 0.233], ["Ga", 0.3333, 0.1667, 0.233], ["Ga", 0.5, 0.5, 0.233], ["Ga", 0.6667, 0.8333, 0.233], ["Ga", 0.5, 0.0, 0.233], ["Ga", 0.6667, 0.3333, 0.233], ["Ga", 0.8333, 0.6667, 0.233], ["Ga", 0.8333, 0.1667, 0.233], ["N", 0.1667, 0.6667, 0.2473], ["N", 0.3333, 1.0, 0.2473], ["N", 0.1667, 0.1667, 0.2473], ["N", 0.3333, 0.5, 0.2473], ["N", 0.5, 0.8333, 0.2473], ["N", 0.5, 0.3333, 0.2473], ["N", 0.6667, 0.6667, 0.2473], ["N", 0.8333, 1.0, 0.2473], ["N", 0.6667, 0.1667, 0.2473], ["N", 0.8333, 0.5, 0.2473], ["N", 0.0, 0.8333, 0.2473], ["N", 1.0, 0.3333, 0.2473], ["H", 0.3333, 1.0, 0.2702], ["H", 0.1667, 0.1667, 0.2702], ["H", 0.3333, 0.5, 0.2702], ["H", 0.5, 0.8333, 0.2702], ["H", 0.6667, 0.6667, 0.2702], ["H", 0.6667, 0.1667, 0.2702], ["H", 0.8333, 0.5, 0.2702], ["H", 0.0, 0.8333, 0.2702], ["H", 1.0, 0.3333, 0.2702], ["N", 0.5847, 0.3396, 0.8864], ["Be", 0.6368, 0.7864, 0.8579], ["O", 0.0592, 0.9279, 0.8427], ["O", 0.8667, 0.0448, 0.7966], ["O", 0.4904, 0.7745, 0.861], ["Be", 0.2529, 0.155, 0.8836], ["O", 0.451, 0.9488, 0.6744], ["Be", 0.1019, 0.2309, 0.7322], ["Be", 0.1772, 0.2077, 0.8382], ["Be", 0.4891, 0.3357, 0.6705], ["N", 0.2092, 0.9826, 0.8858], ["N", 0.1783, 0.8185, 0.9534], ["Be", 0.3452, 0.4369, 0.7349], ["Lu", 0.5414, 0.1355, 0.7037], ["Be", 0.851, 0.6836, 0.9228], ["Be", 0.7925, 0.6955, 0.7903], ["Be", 0.0257, 0.1056, 0.7842], ["O", 0.21, 0.5849, 0.8565], ["Be", 0.781, 0.9784, 0.6823], ["Be", 0.361, 0.6444, 0.8446], ["Be", 0.7711, 0.4264, 0.6886], ["Be", 0.284, 0.7665, 0.7535], ["Be", 0.3243, 0.967, 0.782], ["Be", 0.5858, 0.4215, 0.7296], ["Be", 0.6081, 0.6336, 0.9446], ["N", 0.2771, 0.7683, 0.7163], ["O", 0.6053, 0.54, 0.7952], ["Be", 0.7231, 0.025, 0.9081], ["Be", 0.3344, 0.5221, 0.6805], ["O", 0.2993, 0.4194, 0.7678], ["Be", 0.5557, 0.0365, 0.9273], ["Be", 0.5209, 0.5767, 0.8199], ["O", 0.6474, 0.9542, 0.7599], ["O", 0.6053, 0.6341, 0.8492], ["Be", 0.9257, 0.5711, 0.8798], ["O", 0.2017, 0.8312, 0.7682], ["O", 0.7375, 0.4657, 0.7217], ["O", 0.1809, 0.8756, 0.6662], ["O", 0.5181, 0.7765, 0.7136], ["O", 0.6313, 0.3418, 0.8294], ["O", 0.351, 0.66, 0.6669], ["Be", 0.8641, 0.2937, 0.895], ["Be", 0.6479, 0.8859, 0.7305], ["O", 0.8478, 0.0105, 0.9175], ["Be", 0.4987, 0.2138, 0.7643], ["Lu", 0.9884, 0.9283, 0.7176], ["Be", 0.491, 0.2815, 0.8551], ["Be", 0.9002, 0.0888, 0.8569], ["Be", 0.1042, 0.2613, 0.8941], ["O", 0.3322, 0.1291, 0.9628], ["O", 0.5289, 0.0824, 0.8609], ["N", 0.9983, 0.732, 0.7217], ["Be", 0.2837, 0.3024, 0.6817], ["N", 0.8531, 0.1442, 0.6745], ["O", 0.8214, 0.6791, 0.6722], ["Lu", 0.0866, 0.5247, 0.7138], ["O", 0.4747, 0.4993, 0.9577], ["O", 0.4221, 0.2655, 0.7886], ["O", 0.4596, 0.052, 0.7619], ["O", 0.6809, 0.6045, 0.9183], ["Be", 0.7462, 0.6464, 0.8451], ["Be", 0.7485, 0.2319, 0.9443], ["Be", 0.8025, 0.1388, 0.8097], ["N", 0.216, 0.2194, 0.9128], ["O", 0.0408, 0.0902, 0.7496], ["N", 0.1674, 0.1752, 0.803], ["Be", 0.0223, 0.2532, 0.6837], ["Be", 0.0306, 0.668, 0.9458], ["O", 0.2603, 0.2755, 0.7177], ["Be", 0.939, 0.659, 0.6892], ["Be", 0.3336, 0.5206, 0.9534], ["O", 0.942, 0.8322, 0.9055], ["O", 0.7845, 0.9132, 0.714], ["Be", 0.3052, 0.1536, 0.8124], ["O", 0.0002, 0.5015, 0.9579], ["N", 0.0649, 0.2166, 0.8597], ["N", 0.6235, 0.3156, 0.6718], ["O", 0.0581, 0.7042, 0.8638], ["N", 0.3006, 0.791, 0.9], ["Be", 0.2783, 0.7577, 0.9361], ["N", 0.1808, 0.3813, 0.9588], ["Be", 0.3116, 0.1666, 0.7234], ["Be", 0.9041, 0.8878, 0.8397], ["O", 0.864, 0.3074, 0.8016], ["Be", 0.2816, 0.8896, 0.692], ["O", 0.8769, 0.6545, 0.9599], ["Lu", 0.1365, 0.9883, 0.9303], ["O", 0.1732, 0.3402, 0.6676], ["O", 0.8388, 0.1739, 0.9612], ["O", 0.9232, 0.5877, 0.9157], ["O", 0.8465, 0.7487, 0.8225], ["N", 0.6967, 0.3429, 0.9554], ["Be", 0.2339, 0.019, 0.8488], ["Be", 0.8411, 0.4894, 0.9467], ["Be", 0.6626, 0.5086, 0.8909], ["Lu", 0.0708, 0.7781, 0.8123], ["Lu", 0.4874, 0.3014, 0.9315], ["N", 0.8047, 0.9121, 0.8624], ["Be", 0.5834, 0.3849, 0.798], ["Be", 0.3272, 0.9512, 0.8973], ["Be", 0.3915, 0.0325, 0.9508], ["Be", 0.1921, 0.6929, 0.8747], ["Be", 0.7521, 0.9235, 0.7771], ["O", 0.6605, 0.3265, 0.7734], ["Be", 0.6004, 0.6155, 0.7653], ["O", 0.3411, 0.6767, 0.7642], ["O", 0.33, 0.1928, 0.6678], ["O", 0.7846, 0.5673, 0.8671], ["Be", 0.4501, 0.8189, 0.8899], ["O", 0.3867, 0.5789, 0.8164], ["O", 0.0472, 0.0163, 0.6723], ["Be", 0.2823, 0.5405, 0.7865], ["O", 0.569, 0.8992, 0.9152], ["O", 0.7367, 0.2275, 0.7247], ["Be", 0.9256, 0.6193, 0.7484], ["N", 0.3233, 0.2051, 0.85], ["O", 0.475, 0.2593, 0.7305], ["Be", 0.1635, 0.2422, 0.9438], ["N", 0.7133, 0.1683, 0.91], ["N", 0.9431, 0.5125, 0.6771], ["Be", 0.5784, 0.0275, 0.7756], ["O", 0.6773, 0.8475, 0.6647], ["Lu", 0.6372, 0.6742, 0.6927], ["Be", 0.7713, 0.3665, 0.7441], ["N", 0.2414, 0.0046, 0.714], ["N", 0.3063, 0.9901, 0.8171], ["O", 0.9387, 0.4754, 0.7517], ["Be", 0.5221, 0.8024, 0.9451], ["Be", 0.2911, 0.2979, 0.7848], ["O", 0.0319, 0.082, 0.96], ["O", 0.6426, 0.7799, 0.9585], ["O", 0.3037, 0.5276, 0.7148], ["Be", 0.4114, 0.7927, 0.6896], ["O", 0.0125, 0.3296, 0.9102], ["Be", 0.1937, 0.0186, 0.6786], ["O", 0.8743, 0.4063, 0.8703], ["Be", 0.1656, 0.8364, 0.7309], ["Be", 0.8552, 0.2169, 0.7091], ["O", 0.1198, 0.4867, 0.7966], ["O", 0.5407, 0.5328, 0.7355], ["O", 0.9054, 0.663, 0.7796], ["Be", 0.4677, 0.044, 0.8277], ["N", 0.4431, 0.084, 0.9174], ["N", 0.0177, 0.2972, 0.7176], ["Be", 0.0592, 0.4027, 0.9419], ["Be", 0.6567, 0.0961, 0.8442], ["Be", 0.9795, 0.4227, 0.7807], ["N", 0.6206, 0.0888, 0.809], ["Lu", 0.0337, 0.3869, 0.84], ["Be", 0.0614, 0.8501, 0.8752], ["Be", 0.8608, 0.9094, 0.8956], ["N", 0.4562, 0.4678, 0.6721], ["N", 0.3602, 0.6822, 0.954], ["O", 0.5058, 0.9959, 0.9623], ["Be", 0.9028, 0.0893, 0.9465], ["O", 0.7233, 0.7694, 0.7708], ["Be", 0.701, 0.2682, 0.8029], ["Be", 0.5709, 0.1721, 0.8919], ["O", 0.8115, 0.1541, 0.8482], ["Be", 0.7231, 0.3984, 0.8603], ["Be", 0.3735, 0.6771, 0.73]]}, "definitions": "The barrier for holes is the channel's valence edge less the insulator's, and that for electrons is the insulator's conduction edge less the channel's. By our own rule, the glass's valence edge passes over one filled level for every 20 anions, which in oxides usually puts it 0.2 to 0.7 eV under the highest, and with nitrogen can put it further. Its conduction edge passes over up to as many empty levels that are spread over fewer than ten atoms.", "run_times": ["r²SCAN and HSE06 on the channel's crystal (4 atoms): 11 s on 16 vCPUs (Intel Xeon).", "melt, quench and vibrations of the glass with PET-MAD, 6 runs (153 atoms): 3,536 to 4,282 s each on 4 vCPUs (AMD EPYC).", "r²SCAN relaxation of the glass in the DFT code, 6 runs (153 atoms): 124 to 313 s each on 16 vCPUs (AMD EPYC, Intel Xeon).", "levels of the glass in the DFT code, once with HSE06 and twice with dielectric-dependent PBE0, 6 runs (153 atoms): 223 to 587 s each on 16 vCPUs (AMD EPYC).", "melt and quench of the insulator on the channel with PET-MAD, 10 runs (329 atoms): 925 to 2,318 s each on 16 vCPUs (AMD EPYC, Intel Xeon).", "r²SCAN relaxation of the stack in the DFT code, 10 runs (419 atoms): 372 to 817 s each on 16 vCPUs (AMD EPYC)."]}